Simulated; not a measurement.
{"material": "P6₃/mmc V₂AlC(0001) on Pm-3n Nb₃Te(111)", "family": "joints between two conductors", "design": {"substrate": "Nb3Te", "film": "V2AlC", "fit": 1}, "method": "One abrupt interface between two stoichiometric slabs in vacuum, at 0 K, with the film strained to the substrate. Indices are on the axes of each space group's standard setting. Each crystal was relaxed beforehand in r²SCAN+rVV10 in VASP. The learned potential PET-MAD ranked its faces and endings, and with D3 chose the arrangement, and but for magnetic metals and some other magnets set the film's thinning and inner displacements and each slab's far face, which DFT holds as they are. r²SCAN+rVV10 in our DFT code (PAW, 480 eV, dipole correction) relaxed up to 6 Å on each side of the interface, and the same atoms of each slab alone, for up to three pairs of endings. The values are those of the pair with the highest work of separation less the cost of its two cuts, which is the potential's less what the bare slabs gain in DFT.", "check_against_measurements": {"summary": "The works were compared with published values for 30 pairs. The 6 pairs of solid elements, whose values rest on estimated surface energies, were 0.27 J/m² off (root mean square), but the 24 of a metal on a carbide, nitride or boride, mostly measured as liquid drops and then raised by 28% (the median by which the solid metals' calculated surface energies exceed their liquids' measured surface tensions), were 1.3 J/m² too high on average, and their differences hardly beat predicting none (1.15 against 1.26 J/m²). The work functions of 41 faces, nearly all of elements, were 0.31 eV off, and 0.11 eV too low on average. Works between other compounds, and the distance, are unchecked. About a fifth of the library was added after this comparison: most of its magnets, ordered alloys and semimetals, every crystal of over 24 atoms, and those with Pr, Nd or a noble gas.", "properties": {"work of separation": {"bar": "missed, with an error in a change of 1.18 J/m², against a bar of 0.45 and 1.44 for predicting no change", "least_change_taken_as_resolved": "1.45 J/m²"}, "contact potential": {"bar": "missed, with an error in a change of 0.41 eV, against a bar of 0.30 and 0.82 for predicting no change", "least_change_taken_as_resolved": "0.45 eV"}}}, "warnings": ["Nothing tests how far the two crystals would react in time, or whether this interface could be grown. Other faces, endings or oxygen contents can give very different values."], "substrate": {"formula": "Nb3Te", "space_group": "Pm-3n", "lattice_lengths_A": [5.254, 5.254, 5.254], "face": "(111)", "cells_in_the_ending": 1, "outer_planes_before_relaxing": "Nb₃, Te at 0.8 Å, Nb₃ at 1.5 Å, Te at 2.3 Å", "on_the_relaxed_bare_face": "each element's outermost atom lies at a depth of 0.0 Å for Nb and 0.5 Å for Te", "bare_work_function_eV": 3.64}, "film": {"formula": "V2AlC", "space_group": "P6_3/mmc", "lattice_lengths_A": [2.88, 2.88, 13.097], "face": "(0001)", "cells_in_the_ending": 1, "outer_planes_before_relaxing": "V, C at 1.1 Å, V at 2.3 Å", "on_the_relaxed_bare_face": "each element's outermost atom lies at a depth of 0.0 Å for V, 1.1 Å for C and 4.4 Å for Al", "note": "The lattice lengths are the unstrained crystal's, and the bare levels the strained film's.", "bare_work_function_eV": 5.02}, "fit": "7 cells of V₂AlC(0001) on 1 of Nb₃Te(111), with [5-4-10] along [10-1], in 47.8 Å² and 88 atoms; the film is strained by −2.5% and −2.5% in the plane and +1.4% along its normal", "values": {"work_of_separation_J_per_m2": 4.29, "shortest_distance_across_A": 2.59, "contact_potential_eV": 1.37}, "standard_errors": {}, "definitions": {"work_of_separation_J_per_m2": "The energy to part the interface into two relaxed slabs, with the film still strained.", "shortest_distance_across_A": "The shortest distance between an atom of the substrate and one of the film.", "contact_potential_eV": "The film's work function less the substrate's, on the bare faces that join."}, "search": ["the learned potential PET-MAD, with D3's dispersion, relaxed 128 placings of 4 pairs of endings, and has a work of separation of 4.85 J/m² for this one", "Nb₃Te ends, before relaxing and in one cell of its face, in Nb₃, Te at 0.8 Å, Nb₃ at 1.5 Å, Te at 2.3 Å", "V₂AlC ends, before relaxing and in one cell of its face, in V, C at 1.1 Å, V at 2.3 Å"], "other_endings": ["in the same DFT with Nb₃Te ending in Te, Nb₃ at 0.8 Å, Te at 1.5 Å, Nb₃ at 2.3 Å, which ranks 0.66 J/m² behind: contact potential +1.13 eV and work of separation 3.64 J/m², with a bare work function of 3.88 eV for Nb₃Te and V–Te nearest across (its joined cell's furthest atom, of Te, moved 0.40 Å)", "in the same DFT with V₂AlC ending in Al, V at 2.1 Å, which ranks 1.12 J/m² behind: contact potential +0.60 eV and work of separation 3.12 J/m², with a bare work function of 4.24 eV for V₂AlC and Al–Nb nearest across (its joined cell's furthest atom, of Al, moved 1.07 Å)"], "bonding": "shortest distance across 2.59 Å (V–Nb, the film's atom first); contacts within 1.17 times their covalent radii and 0.7 Å of both atoms' shortest: V–Nb 25.1 per nm² at 2.59–3.48 Å, V–Te 6.3 per nm² at 2.92 Å", "structure": {"cell_A": [[7.43, 0.0, 0.0], [-3.715, 6.434, 0.0], [0.0, 0.0, 38.4]], "symbols": "Te Nb Nb Nb Te Nb Nb Nb Te Nb Nb Nb Te Nb Nb Nb Te Nb Nb Nb Te Nb Nb Nb Te Nb Nb Nb Te Nb Nb Nb Al V C V Al V C V Al V C V Al V C V Al V C V Al V C V Al V C V Al V C V Al V C V Al V C V Al V C V Al V C V Al V C V Al V C V", "substrate_atoms": 32, "positions_from_the_learned_potential_A": [[-0.0, 4.29, 7.07], [2.94, 4.94, 7.98], [1.69, 0.08, 7.98], [6.52, 1.43, 7.98], [3.72, 2.15, 8.45], [1.03, 5.89, 9.36], [-1.9, 4.38, 9.37], [0.88, 2.61, 9.37], [0.0, 0.0, 10.26], [2.79, 0.56, 10.83], [5.56, 2.14, 10.83], [2.8, 3.74, 10.83], [0.0, 4.29, 11.61], [0.94, 1.62, 12.39], [5.56, 0.0, 12.39], [4.65, 4.81, 12.39], [3.71, 2.14, 13.13], [-0.95, 2.65, 13.86], [1.9, 4.29, 13.86], [-0.95, 5.93, 13.87], [7.43, 0.0, 14.7], [4.62, 3.73, 15.42], [1.89, 2.13, 15.42], [4.63, 0.57, 15.42], [-0.0, 4.29, 15.95], [2.87, 4.86, 17.08], [1.77, 0.06, 17.09], [6.49, 1.51, 17.08], [3.71, 2.14, 17.82], [0.76, 5.88, 18.12], [-1.77, 4.15, 18.11], [1.0, 2.83, 18.12], [1.06, 3.05, 31.33], [2.12, 1.82, 29.12], [2.65, 3.35, 27.97], [1.06, 3.04, 26.82], [2.12, 1.82, 24.65], [1.05, 3.03, 22.48], [2.63, 3.33, 21.36], [2.15, 1.76, 20.21], [1.59, 0.29, 31.33], [-1.07, 5.49, 29.12], [3.18, 0.59, 27.97], [1.59, 0.28, 26.82], [-1.07, 5.49, 24.65], [1.57, 0.28, 22.47], [3.21, 0.59, 21.36], [-1.07, 5.51, 20.2], [6.37, 1.21, 31.33], [3.71, 6.41, 29.12], [0.53, 1.51, 27.97], [6.36, 1.2, 26.82], [3.71, 6.41, 24.65], [6.39, 1.19, 22.47], [0.53, 1.49, 21.29], [3.71, 6.41, 19.98], [-1.59, 3.97, 31.33], [-0.53, 2.74, 29.12], [-0.0, 4.27, 27.97], [-1.6, 3.96, 26.82], [-0.54, 2.74, 24.65], [-1.6, 3.98, 22.48], [-0.0, 4.27, 21.33], [-0.55, 2.73, 20.2], [3.18, 4.88, 31.33], [4.24, 3.66, 29.12], [-2.66, 5.19, 27.97], [3.18, 4.88, 26.82], [4.24, 3.66, 24.65], [3.18, 4.91, 22.47], [-2.68, 5.2, 21.29], [4.18, 3.66, 20.21], [0.53, 5.8, 31.33], [1.59, 4.58, 29.12], [2.12, 6.11, 27.97], [0.53, 5.8, 26.82], [1.59, 4.57, 24.65], [0.54, 5.8, 22.48], [2.14, 6.12, 21.29], [1.61, 4.57, 20.2], [3.71, 2.13, 31.33], [4.77, 0.9, 29.12], [5.3, 2.43, 27.97], [3.71, 2.12, 26.82], [4.77, 0.9, 24.65], [3.71, 2.13, 22.52], [5.29, 2.46, 21.36], [4.8, 0.96, 20.22]], "relaxed_positions_A": [[-0.0, 4.29, 7.07], [2.94, 4.94, 7.98], [1.69, 0.08, 7.98], [6.52, 1.43, 7.98], [3.72, 2.15, 8.45], [1.03, 5.89, 9.36], [-1.9, 4.38, 9.37], [0.88, 2.61, 9.37], [0.0, 0.0, 10.26], [2.79, 0.56, 10.83], [5.56, 2.14, 10.83], [2.8, 3.74, 10.83], [0.0, 4.29, 11.61], [0.94, 1.62, 12.39], [5.56, 0.0, 12.39], [4.65, 4.81, 12.39], [3.71, 2.14, 13.13], [-0.94, 2.67, 13.86], [1.88, 4.29, 13.86], [-0.93, 5.91, 13.87], [7.43, -0.0, 14.7], [4.61, 3.75, 15.42], [1.88, 2.12, 15.42], [4.65, 0.56, 15.42], [0.0, 4.28, 16.0], [2.83, 4.88, 17.06], [1.78, 0.0, 17.06], [6.53, 1.53, 17.06], [3.71, 2.14, 17.85], [0.74, 5.87, 18.2], [-1.74, 4.13, 18.21], [1.0, 2.85, 18.21], [1.06, 3.06, 31.41], [2.12, 1.83, 29.2], [2.65, 3.36, 28.06], [1.06, 3.06, 26.9], [2.12, 1.83, 24.73], [1.04, 3.04, 22.57], [2.63, 3.34, 21.45], [2.14, 1.8, 20.29], [1.59, 0.3, 31.41], [-1.07, 5.51, 29.2], [3.18, 0.61, 28.06], [1.59, 0.3, 26.9], [-1.07, 5.51, 24.73], [1.57, 0.29, 22.56], [3.21, 0.6, 21.45], [-1.06, 5.53, 20.28], [6.37, 1.22, 31.41], [3.71, 6.43, 29.2], [0.53, 1.52, 28.06], [6.36, 1.22, 26.9], [3.71, 6.43, 24.73], [6.38, 1.21, 22.56], [0.52, 1.5, 21.37], [3.71, 6.43, 20.05], [-1.59, 3.98, 31.41], [-0.53, 2.75, 29.2], [-0.0, 4.28, 28.06], [-1.6, 3.98, 26.9], [-0.54, 2.75, 24.73], [-1.61, 4.0, 22.57], [-0.0, 4.28, 21.43], [-0.55, 2.75, 20.28], [3.18, 4.9, 31.41], [4.24, 3.67, 29.2], [-2.66, 5.2, 28.06], [3.18, 4.9, 26.9], [4.24, 3.67, 24.73], [3.18, 4.92, 22.56], [-2.67, 5.21, 21.37], [4.2, 3.67, 20.29], [0.53, 5.82, 31.41], [1.59, 4.59, 29.2], [2.12, 6.12, 28.06], [0.53, 5.81, 26.9], [1.59, 4.59, 24.73], [0.55, 5.81, 22.57], [2.14, 6.13, 21.37], [1.6, 4.57, 20.28], [3.71, 2.14, 31.41], [4.77, 0.91, 29.2], [5.3, 2.44, 28.06], [3.71, 2.14, 26.9], [4.77, 0.91, 24.73], [3.71, 2.14, 22.6], [5.29, 2.47, 21.45], [4.79, 0.95, 20.29]], "largest_force_eV_per_A": 0.035}, "run_times": ["structure search with the learned potential PET-MAD and D3 (88 atoms): 258 s on 16 vCPUs (AMD EPYC).", "r²SCAN+rVV10 relaxation of a slab in our DFT code, 7 runs (32 to 88 atoms): 76 to 448 s each on 16 vCPUs (AMD EPYC, Intel Xeon).", "r²SCAN+rVV10 single point of a slab in our DFT code, 7 runs (32 to 88 atoms): 33 to 235 s each on 16 vCPUs (AMD EPYC, Intel Xeon)."]}